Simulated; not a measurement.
{"formula": "K3FeIn2O6", "space_group": "C2/m", "property": "relaxed structure and formation energy", "method": {"name": "r²SCAN+U (U = 2.5 eV on Fe)", "program": "dft", "known_error": "On oxides and halides with a U in our tests, it missed measured formation enthalpies by 0.03 eV per atom and volumes by 1% on average. Its competing phases and elements may have used any of our builds. Put on one zero, their energies agreed within 0.13 meV per atom in nine of ten, but about one magnetic run in fifty ended in another state."}, "notes": ["A learned potential took the relaxation's first steps, and DFT finished it. No distortion of lower symmetry was looked for, except any that an order of spins or orbitals brings, so the crystal may be unstable against one.", "The hull is built from a list of measured and predicted phases of these elements, in the same method. Most of those were relaxed by a learned potential and then loosely by DFT, which in a few left the potential's cell as it was.", "The energies of the metals with a U, and of O₂, F₂ and Cl₂, each have a shift that is fitted to measured formation enthalpies.", "A label such as K1 counts that element's sites, in the structure's order.", "The formation energy is relative to bcc K, Fe's fitted energy, tetragonal In and O₂'s fitted energy.", "Our list of phases has no other structure of this formula, so none was compared.", "Its gap is called direct or indirect in the zone of the magnetic cell, which is twice as large as the crystal's primitive cell and folds its bands.", "In our tests on oxides, the gap in r²SCAN with a U missed measured ones by 0.5 eV on average, and was about as often too wide as too narrow.", "r²SCAN+U can choose the wrong magnetic order, or give one to a crystal that really has none."], "structure": {"cell": {"a": 5.617, "b": 9.728, "c": 6.361, "beta": 107.12}, "sites": [["K", "2a", 0, 0, 0], ["K", "4g", 0, 0.3332, 0], ["Fe", "2d", 0, 0.5, 0.5], ["In", "4h", 0, 0.1667, 0.5], ["O", "4i", 0.2423, 0, 0.6821], ["O", "8j", 0.2199, 0.3408, 0.6819]], "relaxed_in": "r²SCAN+U (U = 2.5 eV on Fe)", "before_relaxation": {"source": "a calculated one from the Alexandria database", "space_group": "C2/m", "cell": {"a": 5.698, "b": 9.868, "c": 6.432, "beta": 107.18}, "sites": [["K", "2a", 0, 0, 0], ["K", "4g", 0, 0.3332, 0], ["Fe", "2d", 0, 0.5, 0.5], ["In", "4h", 0, 0.1667, 0.5], ["O", "4i", 0.244, 0, 0.6823], ["O", "8j", 0.2192, 0.3416, 0.6823]]}}, "values": {"formation_energy_eV_per_atom": -1.802, "energy_above_hull_meV_per_atom": 59, "band_gap_eV": 2.59, "gap_is_direct": false, "least_direct_gap_eV": 2.67, "density_g_per_cm3": 4.99, "volume_Å3_per_atom": 13.84, "magnetic_order": "antiferromagnetic", "kind_of_order_is_decided_in_this_method": true, "net_moment_μB_per_formula_unit": 0.0, "dimensions_of_bonding": 3, "is_polar": false, "nearest_neighbours_Å": {"Fe–O": 2.1, "In–O": 2.21, "K–O": 2.66}, "neighbours": {"K1": "6 O (4 at 2.66 and 2 at 2.75 Å)", "K2": "6 O (4 at 2.66 and 2 at 2.75 Å)", "Fe": "6 O at 2.10 Å [FeO₆ octahedron, angles 85 to 95°]", "In": "6 O at 2.21 Å [InO₆ octahedron, angles 80 to 97°]", "O1": "1 Fe at 2.10 Å, 2 In at 2.21 Å and 3 K (2 at 2.66 and 1 at 2.75 Å)", "O2": "1 Fe at 2.10 Å, 2 In at 2.21 Å and 3 K (2 at 2.66 and 1 at 2.75 Å)"}, "shortest_distances_of_other_pairs_Å": {"K–K": 3.24, "In–In": 3.24, "Fe–In": 3.24, "K–In": 3.57, "K–Fe": 3.57}, "lowest_mixture_of_other_formulas": [{"formula": "KInO2", "space_group": "R-3m", "share_of_atoms": 0.667, "formation_energy_eV_per_atom": -1.89, "structure_is_from": "the Materials Project"}, {"formula": "KFeO2", "space_group": "Pbca", "share_of_atoms": 0.333, "formation_energy_eV_per_atom": -1.802, "structure_is_from": "the Materials Project"}], "energy_above_that_mixture_meV_per_atom": 59}, "notes_on_the_results": {"notes": ["Through its 6 O, Fe shares edges with 6 In. Through its 6 O, In shares edges with 3 Fe and 3 In. That count leaves out K.", "Occupations of the d shells' natural orbitals, out of 1 for each spin, with U = 2.5 eV on Fe: Fe, majority 1.00 × 3, 0.99 × 2 and minority 0.28 × 2, 0.07 × 3."]}, "run_times": {"relaxation_and_ground_state": ["The learned potential PET-OMat, first guess at the structure, which DFT may not use (12 atoms): 10 s on 4 vCPUs (AMD EPYC).", "r²SCAN+U single point, 12 runs: from 8 s (12 atoms, 36 k-points, spin-polarised, light settings) to 24 s (12 atoms, 4×4×4 k-mesh, spin-polarised) on 4 vCPUs (Intel Xeon), summing to 3.2 min.", "r²SCAN+U single point, 2 runs (spin-polarised): 14 s (24 atoms, 120 k-points) and 40 s (12 atoms, 240 k-points) on 16 vCPUs.", "r²SCAN+U relaxation (12 atoms, 4×4×4 k-mesh, spin-polarised, 6 steps): 40 s on 16 vCPUs (Intel Xeon).", "r²SCAN+U single point with band energies, 2 runs (24 atoms, 120 k-points, spin-polarised): 74 s (bands at 29 k-points) and 1.7 min (bands at 140 k-points) on 16 vCPUs (Intel Xeon).", "Together these used 85 vCPU-minutes."]}}